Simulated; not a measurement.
{"formula": "Mg3Cr2Al18", "space_group": "Fd-3m", "property": "phonon-limited electrical resistivity", "method": {"name": "An attempt at harmonic phonons and their coupling to the electrons by linear response in r²SCAN, without spin–orbit coupling, and then at the Boltzmann equation, whose result our own script scales to the converged plasma energy", "program": "dft", "known_error": "In our tests it gave 0.35 to 1.6 times the measured resistivities of 37 compounds, and typically 0.85 times."}, "notes": ["The remaining notes are on the crystal's structure and ground state.", "r²SCAN can give a metal moments that are too large, or that the real one lacks, and can choose the wrong order."], "caution": "Some of these results are doubtful; see the notes after them.", "values": {"resistivity_300K_microohm_cm": null}, "structure": {"origin_choice": 2, "cell": {"a": 14.408}, "sites": [["Mg", "8a", 0.125, 0.125, 0.125], ["Mg", "16c", 0, 0, 0], ["Cr", "16d", 0.5, 0.5, 0.5], ["Al", "48f", 0.4879, 0.125, 0.125], ["Al", "96g", 0.058, 0.058, 0.3263]], "relaxed_in": "r²SCAN", "starting_structure": "a calculated one from the Materials Project"}, "ground_state": {"method": "r²SCAN", "program": "dft", "energy_above_hull_meV_per_atom": 0, "magnetic_order": "ferromagnetic"}, "notes_on_the_results": {"notes": ["No value is given. The ground state has moments, which a run in PBEsol didn't keep, and this calculation is of the crystal without them.", "The run's numbers follow all the same. They may be far off.", "The DFT code relaxed the crystal again in r²SCAN, where its volume is 0.9% smaller. Linear response gave its harmonic phonons and their coupling to the electrons, on a mesh that stands for a supercell 14 Å wide. The electrons' smearing of 0.4 eV, with which the phonons were calculated, can hide a weak charge-density wave. For the sums over the Fermi surface, the phonons and their coupling were interpolated onto a much denser mesh.", "By the Boltzmann equation, phonons give a perfect crystal 78.5 μΩ cm at 300 K.", "Carriers, in r²SCAN: a plasma energy of 1.78 eV, 0.31 states per eV per atom at the Fermi level, and a root mean square speed of 0.25 × 10⁶ m/s.", "Scattering: λ = 0.24, and λ_tr = 0.25 with each collision counted by how much it turns the current. Half of λ_tr comes from phonons under 28.1 meV. The lifetime, by Drude's formula, is 19.6 fs.", "In μΩ cm, the resistivity is 1207 λ_tr over the square of the plasma energy in eV, times 0.90 for how fully 300 K excites the phonons, and times 0.94 for the rest: the current favours the states that scatter least, and the bands change within kT of the Fermi level. With only the temperature and the phonons' excitation changed, as in Ziman's formula, it rises by 0.401% per K at 300 K, and falls to 7.30 μΩ cm at 77 K, where that formula errs high. Half of the resistivity at 77 K comes from phonons under 21.7 meV.", "The mean free path, weighted by the current, is 6.02 nm. A square wire 8 nm wide along an edge of the cubic cell would have 122 μΩ cm, if its walls scatter every electron diffusely. Wires in other directions may differ: in our two tests on cubic metals, they gave up to 7% more in NiAl, and about twice as much in ReO₃.", "By Drude's formula, the resistivity is scaled from the plasma energy on the Fermi surface's mesh to the converged one. The mean free path isn't scaled, and its change with the mesh isn't given. With an eighth of the points on the mesh for the Fermi surface, the resistivity comes out 4% lower, and the wire's differs by 20%. The density of states on the mesh for the Fermi surface is 9% below the converged one, so λ is probably about as much too low. The figure that is given for the states at the Fermi level is the converged one, and not the mesh's. There were 2 runs, in which the phonons' mesh, the k-points and the Fermi surface's mesh stood for supercells of the following widths. At 14, 29 and 86 Å, the Fermi surface wasn't well resolved, and λ was 0.22. The run at 14, 29 and 115 Å gave this result. The phonons' own mesh wasn't refined. At q = (0.5, 0.5, 0.5) in the reciprocal axes of the cell that is given, where a distortion would double the primitive cell, the phonons are merely interpolated, so an instability there could be missed. The usual correction of the interpolated phonons, from a finer mesh of k-points, couldn't be had, so they are interpolated plainly, which can put λ a fifth or more off."]}, "run_times": {"this_property": ["r²SCAN single point (46 atoms, 16 k-points): 13 s on 4 vCPUs (Intel Xeon).", "r²SCAN single point (46 atoms, 5×5×5 k-mesh): 11 s on 16 vCPUs (Intel Xeon).", "r²SCAN relaxation, 2 runs (46 atoms): 10 s (4×4×4 k-mesh, 4 steps) and 19 s (3×3×3 k-mesh, 5 steps) on 16 vCPUs (Intel Xeon).", "r²SCAN DFPT electron–phonon coupling with its ground state, Boltzmann resistivity and Eliashberg equations, 2 runs (46 atoms, 32 k-points, 4-point q-mesh): 1.7 h (864-point fine k- and q-mesh) and 2.2 h (2,048-point fine k- and q-mesh) on 60 vCPUs (Intel Xeon).", "Together these used 237 vCPU-hours."]}}